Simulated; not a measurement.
{"formula": "In2Ge2O7", "space_group": "C2/m", "property": "shifts of the vibrations at Γ with pressure", "method": {"name": "harmonic modes at Γ, from force constants by perturbation theory in r²SCAN, in cells with 2% less and more volume, with the shape and atoms relaxed", "program": "The DFT code, with our own scripts for the modes and their slopes", "known_error": "In our tests on 14 insulators without moments, half of 62 measured slopes, all under 10 cm⁻¹ per GPa, were met within 0.4, and nine in ten within 1.1."}, "notes": ["A Grüneisen parameter is −d ln ν/d ln V, and a slope is that times the frequency over the bulk modulus, both at zero pressure and 0 K.", "A line whose frequency is imaginary or zero is given no shift.", "Under 50 cm⁻¹ neither a Grüneisen parameter nor a slope counts as a value, since a small error in the forces can change them much.", "In our tests, two codes' Grüneisen parameters differed by up to 0.15 for lines above 170 cm⁻¹, and mostly by up to 0.4 for those from 90 to 150, and none under 90 was compared. For a line near 90 cm⁻¹ that pressure softens fast, they were −5.9 and −4.4.", "Polar modes are taken at their transverse frequencies.", "The cell's angles change too, so the axes' changes needn't add up to the volume's.", "A negative frequency is an imaginary one.", "Wavevectors q are in the reciprocal axes of the conventional cell. After ≡ comes the shortest equivalent one.", "The remaining notes are on the crystal's structure and ground state.", "The gap in r²SCAN is typically 20 to 30% too narrow, by our tests."], "caution": "Some of these results are doubtful; see the notes after them.", "structure": {"cell": {"a": 6.7, "b": 8.825, "c": 4.944, "beta": 102.47}, "sites": [["In", "4g", 0, 0.3072, 0], ["Ge", "4i", 0.2338, 0, 0.407], ["O", "2c", 0, 0, 0.5], ["O", "4i", 0.4087, 0, 0.7269], ["O", "8j", 0.2399, 0.1654, 0.2116]], "relaxed_in": "r²SCAN", "starting_structure": "a measured one from the Crystallography Open Database"}, "values": {"highest_mode_slope_cm-1_per_GPa": 5.4, "highest_mode_gruneisen_parameter": 0.78, "least_gruneisen_parameter_of_modes_from_50_cm-1": -1.25, "modes": [{"frequency_cm-1": -10, "symmetry": "Bu", "allowed_in": "infrared", "gruneisen_parameter": null, "slope_cm-1_per_GPa": null, "kinetic_energy_and_motion": "O 88%; bends Ge₂O₇ groups"}, {"frequency_cm-1": 45, "symmetry": "Au", "allowed_in": "infrared", "gruneisen_parameter": null, "slope_cm-1_per_GPa": null, "kinetic_energy_and_motion": "O 89%; bends Ge₂O₇ groups"}, {"frequency_cm-1": 114, "symmetry": "Bg", "allowed_in": "Raman", "gruneisen_parameter": 0.6, "slope_cm-1_per_GPa": 0.4, "kinetic_energy_and_motion": "In 88%"}, {"frequency_cm-1": 135, "symmetry": "Bg", "allowed_in": "Raman", "gruneisen_parameter": -0.9, "slope_cm-1_per_GPa": -0.9, "kinetic_energy_and_motion": "O 51%, Ge 34%, In 16%; turns Ge₂O₇ groups"}, {"frequency_cm-1": 159, "symmetry": "Ag", "allowed_in": "Raman", "gruneisen_parameter": 0.4, "slope_cm-1_per_GPa": 0.4, "kinetic_energy_and_motion": "In 70%, Ge 21%"}, {"frequency_cm-1": 161, "symmetry": "Bu", "allowed_in": "infrared", "gruneisen_parameter": 0.6, "slope_cm-1_per_GPa": 0.6, "kinetic_energy_and_motion": "Ge 49%, In 39%"}, {"frequency_cm-1": 176, "symmetry": "Bg", "allowed_in": "Raman", "gruneisen_parameter": 0.84, "slope_cm-1_per_GPa": 1.0, "kinetic_energy_and_motion": "In 69%, O 28%"}, {"frequency_cm-1": 192, "symmetry": "Au", "allowed_in": "infrared", "gruneisen_parameter": -1.25, "slope_cm-1_per_GPa": -1.6, "kinetic_energy_and_motion": "O 85%; bends Ge₂O₇ groups"}, {"frequency_cm-1": 215, "symmetry": "Bu", "allowed_in": "infrared", "gruneisen_parameter": 0.06, "slope_cm-1_per_GPa": 0.1, "kinetic_energy_and_motion": "O 70%, In 29%"}, {"frequency_cm-1": 268, "symmetry": "Ag", "allowed_in": "Raman", "gruneisen_parameter": 1.41, "slope_cm-1_per_GPa": 2.6, "kinetic_energy_and_motion": "O 48%, Ge 30%, In 22%; turns Ge₂O₇ groups"}, {"frequency_cm-1": 270, "symmetry": "Bu", "allowed_in": "infrared", "gruneisen_parameter": -0.15, "slope_cm-1_per_GPa": -0.3, "kinetic_energy_and_motion": "O 82%; bends Ge₂O₇ groups"}, {"frequency_cm-1": 275, "symmetry": "Au", "allowed_in": "infrared", "gruneisen_parameter": 1.01, "slope_cm-1_per_GPa": 1.9, "kinetic_energy_and_motion": "Ge 45%, O 29%, In 26%"}, {"frequency_cm-1": 302, "symmetry": "Ag", "allowed_in": "Raman", "gruneisen_parameter": 0.24, "slope_cm-1_per_GPa": 0.5, "kinetic_energy_and_motion": "O 66%, Ge 32%; bends Ge₂O₇ groups"}, {"frequency_cm-1": 307, "symmetry": "Bu", "allowed_in": "infrared", "gruneisen_parameter": 0.52, "slope_cm-1_per_GPa": 1.1, "kinetic_energy_and_motion": "O 39%, Ge 37%, In 25%"}, {"frequency_cm-1": 312, "symmetry": "Ag", "allowed_in": "Raman", "gruneisen_parameter": -0.25, "slope_cm-1_per_GPa": -0.5, "kinetic_energy_and_motion": "O 54%, Ge 45%; bends Ge₂O₇ groups"}, {"frequency_cm-1": 329, "symmetry": "Bg", "allowed_in": "Raman", "gruneisen_parameter": 1.71, "slope_cm-1_per_GPa": 3.8, "kinetic_energy_and_motion": "O 44%, Ge 36%, In 20%; stretches In–O"}, {"frequency_cm-1": 370, "symmetry": "Ag", "allowed_in": "Raman", "gruneisen_parameter": 1.12, "slope_cm-1_per_GPa": 2.8, "kinetic_energy_and_motion": "O 55%, Ge 40%"}, {"frequency_cm-1": 394, "symmetry": "Bg", "allowed_in": "Raman", "gruneisen_parameter": 1.47, "slope_cm-1_per_GPa": 4.0, "kinetic_energy_and_motion": "O 87%; bends Ge₂O₇ groups"}, {"frequency_cm-1": 410, "symmetry": "Au", "allowed_in": "infrared", "gruneisen_parameter": 1.41, "slope_cm-1_per_GPa": 3.9, "kinetic_energy_and_motion": "O 93%; bends Ge₂O₇ groups"}, {"frequency_cm-1": 461, "symmetry": "Bu", "allowed_in": "infrared", "gruneisen_parameter": 1.59, "slope_cm-1_per_GPa": 5.0, "kinetic_energy_and_motion": "O 89%; bends Ge₂O₇ groups"}, {"frequency_cm-1": 480, "symmetry": "Bg", "allowed_in": "Raman", "gruneisen_parameter": 1.63, "slope_cm-1_per_GPa": 5.3, "kinetic_energy_and_motion": "O 97%; bends Ge₂O₇ groups"}, {"frequency_cm-1": 499, "symmetry": "Ag", "allowed_in": "Raman", "gruneisen_parameter": 0.91, "slope_cm-1_per_GPa": 3.1, "kinetic_energy_and_motion": "O 82%, Ge 18%; bends Ge₂O₇ groups"}, {"frequency_cm-1": 533, "symmetry": "Au", "allowed_in": "infrared", "gruneisen_parameter": 1.43, "slope_cm-1_per_GPa": 5.2, "kinetic_energy_and_motion": "O 95%; bends Ge₂O₇ groups"}, {"frequency_cm-1": 720, "symmetry": "Bu", "allowed_in": "infrared", "gruneisen_parameter": 1.32, "slope_cm-1_per_GPa": 6.5, "kinetic_energy_and_motion": "O 83%, Ge 17%; stretches Ge–O antisymmetrically"}, {"frequency_cm-1": 721, "symmetry": "Au", "allowed_in": "infrared", "gruneisen_parameter": 1.31, "slope_cm-1_per_GPa": 6.5, "kinetic_energy_and_motion": "O 86%; stretches Ge–O antisymmetrically"}, {"frequency_cm-1": 743, "symmetry": "Bu", "allowed_in": "infrared", "gruneisen_parameter": 1.25, "slope_cm-1_per_GPa": 6.3, "kinetic_energy_and_motion": "O 96%; stretches Ge–O symmetrically"}, {"frequency_cm-1": 797, "symmetry": "Ag", "allowed_in": "Raman", "gruneisen_parameter": 1.33, "slope_cm-1_per_GPa": 7.2, "kinetic_energy_and_motion": "O 89%; stretches Ge–O antisymmetrically"}, {"frequency_cm-1": 800, "symmetry": "Bg", "allowed_in": "Raman", "gruneisen_parameter": 1.22, "slope_cm-1_per_GPa": 6.7, "kinetic_energy_and_motion": "O 88%; stretches Ge–O antisymmetrically"}, {"frequency_cm-1": 822, "symmetry": "Ag", "allowed_in": "Raman", "gruneisen_parameter": 1.04, "slope_cm-1_per_GPa": 5.8, "kinetic_energy_and_motion": "O 97%; stretches Ge–O symmetrically"}, {"frequency_cm-1": 1020, "symmetry": "Bu", "allowed_in": "infrared", "gruneisen_parameter": 0.78, "slope_cm-1_per_GPa": 5.4, "kinetic_energy_and_motion": "O 95%; stretches Ge–O antisymmetrically"}], "bulk_modulus_GPa": 147, "percent_change_of_axes_for_1_percent_of_volume": {"a": 0.25, "b": 0.49, "c": 0.31}}, "ground_state": {"method": "r²SCAN", "program": "dft", "energy_above_hull_meV_per_atom": 0, "magnetic_order": "none"}, "notes_on_the_results": {"notes": ["The lowest frequency is too near zero to tell whether the crystal would distort, since for such a vibration a real one under 60 cm⁻¹ can't be told from an imaginary one.", "Its harmonic spectrum, by frozen waves, has a mode of 48i cm⁻¹ at q = (1, 0, 1/2) ≡ (0, 1, 1/2), so the crystal may distort at 0 K, and all of this is for the undistorted structure."]}, "run_times": {"this_property": ["r²SCAN relaxation in a fixed cell, 7 runs (11 atoms, 288 k-points): from 11 s (3 steps) to 57 s (6 steps) on 16 vCPUs (AMD EPYC), summing to 3.1 min.", "r²SCAN DFPT Γ-point phonons with their ground state, 3 runs (11 atoms, 96 k-points): 2.3 to 3.5 min each on 16 vCPUs (AMD EPYC), summing to 8.1 min.", "Together these used 3.0 vCPU-hours."]}}